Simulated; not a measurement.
{"formula": "Ba(NH3)2Br2", "space_group": "R-3m", "property": "refractive index and optical absorption", "method": {"name": "r²SCAN+rVV10 by independent particles, moved to HSE06's gap, without excitons, local fields, phonons or spin–orbit coupling", "program": "dft", "known_error": "In our tests on 54 crystals with direct gaps over 1.2 eV, it missed the refractive index measured below the gap by 3% on average, while Abbe numbers were about a quarter too high, and absorption near the edge was often only half the measured."}, "notes": ["Local fields would lower the index and the absorption most for light polarised perpendicular to its layers. In our tests on four layered semiconductors, that index less the one within the layers was 0.2 to 0.6 too high, so a large birefringence may be half the real one, and a small one many times too small or of the wrong sign.", "The onsets rest on HSE06's gap, which is too narrow in such halides, and leave out excitons, which lower a real edge and so take back part of that error. In our tests on five, that gap lay from 1.5 eV under the measured edge of absorption to 0.3 above it.", "The remaining notes are on the crystal's structure and ground state.", "The gap in r²SCAN+rVV10 is typically 20 to 30% too narrow, by our tests."], "caution": "Some of these results are doubtful; see the notes after them.", "values": {"refractive_index_at_long_wavelengths": 1.75, "electronic_permittivity": 3.08, "refractive_index_at_589_nm": 1.78, "refractive_index_at_589_nm_by_polarisation": {"across c": 1.8, "along c": 1.76}, "birefringence_at_long_wavelengths": 0.036, "birefringence_at_589_nm": 0.037, "abbe_number": 38, "onset_of_direct_absorption_at_1_per_μm_eV": 5.68, "onset_above_band_gap_eV": 0.08, "onset_of_direct_absorption_at_10_per_μm_eV": 6.41, "direct_absorption_at_589_nm_per_μm": 0, "efficiency_of_an_ideal_solar_cell_0.5_μm_thick_by_direct_absorption_percent": 0.0}, "structure": {"cell": {"a": 5.489, "c": 17.933}, "sites": [["Ba", "3a", 0, 0, 0], ["N", "6c", 0, 0, 0.1641], ["H", "18h", 0.0985, 0.9015, 0.1866], ["Br", "6c", 0, 0, 0.3928]], "relaxed_in": "r²SCAN+rVV10", "starting_structure": "a calculated one from the Alexandria database"}, "ground_state": {"method": "r²SCAN+rVV10", "program": "dft", "energy_above_hull_meV_per_atom": 0, "magnetic_order": "none"}, "notes_on_the_results": {"notes": ["Every transition is moved up by 0.69 eV, which makes the least direct gap 5.60 eV, as in HSE06. That is also its band gap.", "The transition across r²SCAN+rVV10's least direct gap, at Γ, is allowed: its Kane energy 2|p|²/m is 3.19 eV, as a mean over polarisations (0.00 across c and 9.6 along c).", "Some polarisation reaches 1 per μm at 5.61 eV, and at 6.20 eV all of them do, a spread of 0.59 eV. By axis, it is first reached at 6.20 eV across c and 5.61 eV along c.", "Up to 13 eV, the mean ε₂, smoothed by 0.1 eV, has peaks of 5.6 at 7.8 eV, 4.9 at 8.5 eV and 3.1 at 10.3 eV.", "Spin–orbit coupling, which is left out, narrows the band gap by 0.06 eV, and may move the onsets by as much."]}, "run_times": {"this_property": ["HSE06 single point with band energies (11 atoms, 50 k-points, bands at 2 k-points): 13 s on 16 vCPUs (AMD EPYC).", "r²SCAN+rVV10 single point with independent-particle optics (11 atoms, 100 k-points, 59 bands, k·p interpolation between the k-points): 22 s on 4 vCPUs (Intel Xeon).", "r²SCAN+rVV10 single point with independent-particle optics (11 atoms, 100 k-points, 1 k-point for the optics, 27 empty bands): 10 s on 4 vCPUs (Intel Xeon).", "Together these used 5.6 vCPU-minutes."]}}